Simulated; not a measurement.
{"formula": "Rb2Ti3O7", "space_group": "P2_1/m", "property": "relaxed structure and formation energy", "method": {"name": "r²SCAN", "program": "dft", "known_error": "On oxides and halides in our tests, it missed measured formation enthalpies by 0.07 eV per atom and volumes by 1% on average. Its competing phases and elements may have used any of our builds. Put on one zero, their energies agreed within 0.13 meV per atom in nine of ten, but about one magnetic run in fifty ended in another state."}, "notes": ["A learned potential took the relaxation's first steps, and DFT finished it. No distortion of lower symmetry was looked for, except any that an order of spins or orbitals brings, so the crystal may be unstable against one.", "The hull is built from a list of measured and predicted phases of these elements, in the same method. Most of those were relaxed by a learned potential and then loosely by DFT, which in a few left the potential's cell as it was.", "In our tests the cohesive energies of 22 transition metals missed by 0.4 eV per atom on average, and a compound carries its elements' errors in proportion.", "A label such as Rb1 counts that element's sites, in the structure's order.", "The formation energy is relative to bcc Rb, ω-Ti (lower in r²SCAN than its usual form) and O₂ molecules.", "Our list of phases has no other structure of this formula, so none was compared.", "In a wide-gap oxide of Ti, V, Nb, Ta, Mo or W, the gap in r²SCAN is typically 0 to 15% below the measured edge of absorption, by our tests."], "values": {"formation_energy_eV_per_atom": -3.015, "energy_above_hull_meV_per_atom": 16, "cohesive_energy_eV_per_atom": 5.97, "band_gap_eV": 3.45, "gap_is_direct": false, "least_direct_gap_eV": 3.5, "density_g_per_cm3": 4.2, "volume_Å3_per_atom": 14.04, "magnetic_order": "none", "dimensions_of_bonding": 3, "is_polar": false, "nearest_neighbours_Å": {"Ti–O": 1.74, "Rb–O": 2.76}, "neighbours": {"Rb1": "9 O at 2.84 to 3.27 Å", "Rb2": "7 O at 2.76 to 3.16 Å", "Ti1": "6 O (1 at 1.74 and 5 at 1.97 to 2.23 Å) [TiO₆ octahedron, uneven bonds, angles 77 to 103°]", "Ti2 and Ti3": "6 O at 1.77 to 2.21 Å [TiO₆ octahedron, uneven bonds, angles 78 to 106°]", "O1": "1 Ti at 1.74 Å and 5 Rb (2 at 2.76, 1 at 2.86 and 2 at 2.91 Å)", "O2 and O4": "4 Ti at 1.97 to 2.23 Å", "O3": "2 Ti at 1.81 and 2.09 Å (108° apart) and 3 Rb (2 at 2.89 and 1 at 2.91 Å)", "O5": "2 Ti at 1.83 and 1.99 Å (108° apart) and 3 Rb (2 at 2.91 and 1 at 3.07 Å)", "O6": "3 Ti (2 at 1.98 and 1 at 2.01 Å) and 2 Rb at 3.16 and 3.19 Å", "O7": "2 Ti at 1.77 and 1.97 Å (174° apart) and 2 Rb at 2.84 Å"}, "shortest_distances_of_other_pairs_Å": {"Ti–Ti": 3.1, "Rb–Ti": 3.43, "Rb–Rb": 3.47}, "lowest_mixture_of_other_formulas": [{"formula": "Rb2Ti4O9", "space_group": "C2/m", "share_of_atoms": 0.625, "formation_energy_eV_per_atom": -3.107, "structure_is_from": "Alexandria"}, {"formula": "Rb2Ti2O5", "space_group": "C2/m", "share_of_atoms": 0.375, "formation_energy_eV_per_atom": -2.904, "structure_is_by_analogy": true}], "energy_above_that_mixture_meV_per_atom": 16}, "structure": {"cell": {"a": 9.26, "b": 3.856, "c": 9.608, "beta": 100.75}, "sites": [["Rb", "2e", 0.0998, 0.25, 0.1769], ["Rb", "2e", 0.6568, 0.25, 0.0077], ["Ti", "2e", 0.1701, 0.25, 0.7152], ["Ti", "2e", 0.4816, 0.25, 0.6286], ["Ti", "2e", 0.7793, 0.25, 0.5254], ["O", "2e", 0.1385, 0.25, 0.8882], ["O", "2e", 0.2538, 0.25, 0.512], ["O", "2e", 0.3977, 0.25, 0.7838], ["O", "2e", 0.5445, 0.25, 0.4241], ["O", "2e", 0.6805, 0.25, 0.6929], ["O", "2e", 0.8203, 0.25, 0.3275], ["O", "2e", 0.9605, 0.25, 0.6241]], "relaxed_in": "r²SCAN", "before_relaxation": {"source": "a guess, made by putting other elements into another crystal's structure, and relaxing or resizing it with learned potentials", "space_group": "P2_1/m", "cell": {"a": 9.249, "b": 3.864, "c": 9.614, "beta": 100.7}, "sites": [["Rb", "2e", 0.102, 0.25, 0.1781], ["Rb", "2e", 0.6577, 0.25, 0.0116], ["Ti", "2e", 0.1688, 0.25, 0.714], ["Ti", "2e", 0.481, 0.25, 0.629], ["Ti", "2e", 0.778, 0.25, 0.5249], ["O", "2e", 0.1378, 0.25, 0.8873], ["O", "2e", 0.2538, 0.25, 0.5121], ["O", "2e", 0.3972, 0.25, 0.7842], ["O", "2e", 0.5443, 0.25, 0.4235], ["O", "2e", 0.6806, 0.25, 0.692], ["O", "2e", 0.8212, 0.25, 0.3275], ["O", "2e", 0.9598, 0.25, 0.6238]]}}, "notes_on_the_results": {"notes": ["Through its 6 O, Ti1 shares edges with 3 Ti, and corners with 3 Ti (Ti–O–Ti 155 to 174°). Through its 6 O, Ti2 shares edges with 6 Ti, and corners with 2 Ti (Ti–O–Ti 150°). Through its 6 O, Ti3 shares edges with 5 Ti, and corners with 3 Ti (Ti–O–Ti 155 to 174°). That count leaves out Rb.", "The relaxed crystal is itself among the listed phases, one built by analogy with a form of Na₂Ti₃O₇.", "No moments survive from a start with parallel spins.", "The band gap is indirect, from a point near k = (0.36, 0.46, −0.51) to the zone-boundary point k = (0.5, 0, 0). The least direct gap lies at Γ. Here k is in the reciprocal axes of the conventional cell."]}, "run_times": {"relaxation_and_ground_state": ["The learned potential PET-MAD, first guess at the structure, which DFT may not use (24 atoms): 10 s on 4 vCPUs (Intel Xeon).", "r²SCAN single point (24 atoms, 30 k-points, spin-polarised): 30 s on 4 vCPUs (Intel Xeon).", "r²SCAN single point (24 atoms, 108 k-points): 13 s on 16 vCPUs (Intel Xeon).", "r²SCAN relaxation (24 atoms, 30 k-points, 5 steps): 11 s on 16 vCPUs (Intel Xeon).", "r²SCAN single point with band energies, 3 runs (24 atoms, 30 k-points): from 9 s (bands at 17 k-points) to 24 s (bands at 60 k-points) on 16 vCPUs (Intel Xeon), summing to 50 s.", "Together these used 22 vCPU-minutes."]}}